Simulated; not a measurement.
{"formula": "C4H5BK2O7", "space_group": "P2_12_12_1", "property": "refractive index and optical absorption", "method": {"name": "r²SCAN+rVV10 by independent particles, moved to HSE06's gap, without excitons, local fields, phonons or spin–orbit coupling", "program": "dft", "known_error": "In our tests on 54 crystals with direct gaps over 1.2 eV, it missed the refractive index measured below the gap by 3% on average, while Abbe numbers were about a quarter too high, and absorption near the edge was often only half the measured."}, "notes": ["Local fields, which are strong in a molecule or a molecular ion, would lower the index most along its bonds, and can halve the birefringence, though they hardly changed a carbonate's.", "The remaining notes are on the crystal's structure and ground state.", "The gap in r²SCAN+rVV10 is typically 20 to 30% too narrow, by our tests."], "structure": {"cell": {"a": 6.371, "b": 10.253, "c": 13.011}, "sites": [["K", "4a", 0.0457, 0.128, 0.4188], ["K", "4a", 0.204, 0.4607, 0.8052], ["H", "4a", 0.0231, 0.3077, 0.2061], ["H", "4a", 0.1267, 0.2453, 0.9758], ["H", "4a", 0.0846, 0.2212, 0.6395], ["H", "4a", 0.1939, 0.0339, 0.0425], ["H", "4a", 0.2141, 0.0805, 0.2092], ["B", "4a", 0.2011, 0.886, 0.213], ["C", "4a", 0.0274, 0.1649, 0.9522], ["C", "4a", 0.0651, 0.0457, 0.9885], ["C", "4a", 0.0516, 0.4232, 0.5365], ["C", "4a", 0.1441, 0.7009, 0.6196], ["O", "4a", 0.0025, 0.3676, 0.6198], ["O", "4a", 0.0971, 0.7785, 0.25], ["O", "4a", 0.1344, 0.8155, 0.6545], ["O", "4a", 0.1292, 0.0077, 0.2382], ["O", "4a", 0.1291, 0.1282, 0.6493], ["O", "4a", 0.1779, 0.38, 0.4706], ["O", "4a", 0.2129, 0.3809, 0.1399]], "relaxed_in": "r²SCAN+rVV10", "starting_structure": "a measured one from the Crystallography Open Database"}, "values": {"refractive_index_at_long_wavelengths": 1.59, "electronic_permittivity": 2.52, "refractive_index_at_589_nm": 1.61, "refractive_index_at_589_nm_by_polarisation": {"along a": 1.55, "along b": 1.7, "along c": 1.57}, "birefringence_at_long_wavelengths": 0.13, "birefringence_at_589_nm": 0.148, "abbe_number": 40, "onset_of_direct_absorption_at_1_per_μm_eV": 5.34, "onset_above_band_gap_eV": 0.01, "onset_of_direct_absorption_at_10_per_μm_eV": 5.34, "direct_absorption_at_589_nm_per_μm": 0, "efficiency_of_an_ideal_solar_cell_0.5_μm_thick_by_direct_absorption_percent": 0.0}, "ground_state": {"method": "r²SCAN+rVV10", "program": "dft", "energy_above_hull_meV_per_atom": 106, "magnetic_order": "none"}, "notes_on_the_results": {"notes": ["Every transition is moved up by 1.17 eV, which makes the least direct gap 5.34 eV, as in HSE06. That is also its band gap, to within 0.02 eV.", "The transition across r²SCAN+rVV10's least direct gap, at Γ, is weak: its Kane energy 2|p|²/m is 0.92 eV, as a mean over polarisations (0.00 along a, 2.5 along b and 0.22 along c). That is summed over the 2 transitions within about 0.03 eV of the lowest. The first transition at that point whose mean Kane energy is 1 eV or more lies 0.25 eV higher. But absorption is strong just above that gap, so the transition across the least direct gap doesn't describe the edge.", "The polarisations' onsets lie close together: their spread, from where one reaches 1 per μm to where all do, is 0.01 eV.", "Up to 12 eV, the mean ε₂, smoothed by 0.1 eV, has 5 peaks, of which the lowest in energy and the most prominent are 3.0 at 5.4 eV, 1.9 at 6.6 eV, 2.2 at 8.1 eV and 2.7 at 10.8 eV.", "The onsets share the error of HSE06's gap. In our tests on crystals other than halides to which it gave 4 to 6 eV, HSE06 missed 14 measured band gaps by 0.4 eV on average, nearly always too narrow, and 28 edges of absorption by as much, either way."]}, "run_times": {"this_property": ["HSE06 single point with band energies (76 atoms, 8 k-points, bands at 4 k-points): 45 s on 32 vCPUs (AMD EPYC).", "r²SCAN+rVV10 single point with independent-particle optics (76 atoms, 24 k-points, 12-point k-mesh for the optics, 364 bands, k·p interpolation between the k-points): 76 s on 16 vCPUs (AMD EPYC).", "r²SCAN+rVV10 single point with independent-particle optics (76 atoms, 24 k-points, 1 k-point for the optics, 119 empty bands): 35 s on 16 vCPUs (AMD EPYC).", "Together these used 54 vCPU-minutes."]}}